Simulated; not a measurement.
{"formula": "Gd2Te4O11", "space_group": "C2/c", "property": "electric field gradients and quadrupole couplings", "method": {"name": "r²SCAN", "program": "dft", "known_error": "In our tests on 74 crystals, none a known magnet or with a U, 83 quadrupole couplings lay typically 10% from the measured ones, but small ones can be far off, and in four salts with nearly degenerate d orbitals Fe's Mössbauer splittings were mostly 1.6 to 3 times too large."}, "notes": ["The gradients are for atoms at rest. Vzz is the tensor's principal value of largest size. A coupling is the size of eQVzz/h, for the isotope's tabulated quadrupole moment Q (Stone, IAEA, INDC(NDS)-0833, 2021). A site's number counts its element's sites in the structure's order.", "Spin–orbit coupling is left out, which can move the gradients at and beside Gd and Te. In our tests it moved some heavy elements' by next to nothing, and Bi's in Bi₂Se₃ by over half.", "The gradient at Gd is less sure than the known error says: in our tests on three metals, Gd's was 0.4 to 1.6 times the measured one.", "The gradients are those of the magnetic state, whose order, uneven filling of the orbitals or slight distortion can give a site a gradient or an asymmetry that the structure's symmetry forbids. Where it makes a site's atoms differ, the largest is given. An NQR line leaves out the hyperfine field of that order, which would split it.", "The remaining notes are on the crystal's structure and ground state.", "The gap in r²SCAN is typically 20 to 30% too narrow, by our tests.", "r²SCAN can choose the wrong magnetic order, or give one to a crystal that really has none."], "caution": "Some of these results are doubtful; see the notes after them.", "values": {"sites": {"Gd": {"Vzz_1e21_V_per_m2": -7.06, "asymmetry": 0.97, "isotope": "155Gd", "quadrupole_coupling_size_MHz": 217, "highest_NQR_line_MHz": 124}, "Te1": {"Vzz_1e21_V_per_m2": -50.2, "asymmetry": 0.5}, "Te2": {"Vzz_1e21_V_per_m2": -46.3, "asymmetry": 0.12}, "O1": {"Vzz_1e21_V_per_m2": 11.1, "asymmetry": 0.32, "Vzz_axis": "at 19° to its shortest bond (to Te)", "isotope": "17O", "quadrupole_coupling_size_MHz": 6.85, "highest_NQR_line_MHz": 2.02}, "O2": {"Vzz_1e21_V_per_m2": 11.0, "asymmetry": 0.1, "Vzz_axis": "towards a neighbouring Te", "isotope": "17O", "quadrupole_coupling_size_MHz": 6.79, "highest_NQR_line_MHz": 2.03}, "O3": {"Vzz_1e21_V_per_m2": 11.8, "asymmetry": 0.2, "Vzz_axis": "towards a neighbouring Te", "isotope": "17O", "quadrupole_coupling_size_MHz": 7.32, "highest_NQR_line_MHz": 2.18}, "O4": {"Vzz_1e21_V_per_m2": 12.0, "asymmetry": 0.11, "Vzz_axis": "towards a neighbouring Te", "isotope": "17O", "quadrupole_coupling_size_MHz": 7.42, "highest_NQR_line_MHz": 2.22}, "O5": {"Vzz_1e21_V_per_m2": 11.2, "asymmetry": 0.21, "Vzz_axis": "towards a neighbouring Te", "isotope": "17O", "quadrupole_coupling_size_MHz": 6.91, "highest_NQR_line_MHz": 2.06}, "O6": {"Vzz_1e21_V_per_m2": 10.3, "asymmetry": 0.61, "Vzz_axis": "towards a neighbouring Te", "isotope": "17O", "quadrupole_coupling_size_MHz": 6.36, "highest_NQR_line_MHz": 1.79}}}, "structure": {"cell": {"a": 12.508, "b": 5.176, "c": 16.238, "beta": 105.54}, "sites": [["Gd", "8f", 0.1184, 0.2477, 0.0369], ["Te", "8f", 0.1202, 0.2223, 0.6993], ["Te", "8f", 0.1298, 0.2196, 0.3738], ["O", "4e", 0, 0.6515, 0.25], ["O", "8f", 0.0244, 0.0854, 0.5976], ["O", "8f", 0.0716, 0.3866, 0.4546], ["O", "8f", 0.1462, 0.4462, 0.1683], ["O", "8f", 0.2076, 0.0428, 0.9453], ["O", "8f", 0.2472, 0.0658, 0.6267]], "relaxed_in": "r²SCAN", "starting_structure": "a measured one from the Crystallography Open Database"}, "ground_state": {"method": "r²SCAN", "program": "dft", "energy_above_hull_meV_per_atom": 0, "magnetic_order": "antiferromagnetic"}, "notes_on_the_results": {"notes": ["By Löwdin's projections, O3's p orbital along the axis of Vzz holds 1.46 electrons, and the two across it 1.78 each on average; O4's p orbital along the axis of Vzz holds 1.45 electrons, and the two across it 1.79 each on average; O5's p orbital along the axis of Vzz holds 1.47 electrons, and the two across it 1.78 each on average. These counts move charge from anions to cations, so they compare only between sites with like neighbours, and to about 0.03 electron. In our tests such counts followed large changes of a gradient, but not always those of about 10%.", "Where the asymmetry is near 1, Vzz's sign and axis say little."]}, "run_times": {"this_property": ["r²SCAN single point with electric field gradients (34 atoms, 98 k-points, spin-polarised): 2.5 min on 16 vCPUs (AMD EPYC).", "r²SCAN single point (34 atoms, 98 k-points, spin-polarised): 3.1 min on 16 vCPUs (AMD EPYC).", "Together these used 90 vCPU-minutes."]}}